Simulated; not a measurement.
{"formula": "CaAgAu", "space_group": "C2/m", "property": "orbital make-up of the electronic states", "method": {"name": "r²SCAN, with Löwdin's projections of the states", "program": "our DFT code", "known_error": "In our tests on 61 crystals, our DFT code and VASP agreed within 0.05 eV on a centre and 1 point on a share nine times in ten, but another choice of orbitals often changes a share by 10 to 60% of itself, and typically moves a centre by 0.1 eV, or by 0.3 for an early metal's d and 0.7 for a metal's p."}, "notes": ["Our DFT code projects the states on free atoms' orbitals, made orthogonal by Löwdin's method, and our own script averages over energy, so counts and shares are approximate.", "A shell's centre is the mean energy of the middle 80% of its filled states, over all its element's atoms, and its marks are the means around their 10% and 90% points. Its count includes its share of the bonds, so a formally empty shell has one too.", "Energies are from the Fermi level, and states are counted down to −12 eV. A shell may have gaps between its marks, so its centre is a mean and needn't be a level. Weight in a distant band can pull a mark far out, and the centre too.", "Densities of states are of both spins, and are converged to about 5%, except beside narrow peaks and in dips. Those at the Fermi level are averaged over about 0.1 eV, so beside a steep edge they take in its tail.", "The empty d shell of Ca is projected on for the shares, and not for the counts.", "The d shell of Ca is wide enough to take in part of the neighbours' states, so its weight at the Fermi level can be too high.", "These states are calculated without spin–orbit coupling, which would split Au 5d."], "caution": "Some of these results are doubtful; see the notes after them.", "values": {"filled_shells": {"Ag 4d": {"electrons_per_atom": 9.9, "centre_eV": -4.91, "lower_mark_eV": -5.9, "upper_mark_eV": -3.5}, "Au 5d": {"electrons_per_atom": 9.8, "centre_eV": -4.63, "lower_mark_eV": -5.8, "upper_mark_eV": -3.4}}, "states_at_the_fermi_level_per_eV_per_atom": 0.32, "mean_states_per_eV_per_atom_in_ranges_from_the_fermi_level": {"−1.5 to 0 eV": 0.29, "−0.3 to 0 eV": 0.3, "0 to 0.3 eV": 0.34, "0 to 1.5 eV": 0.52}, "shares_at_the_fermi_level_percent": {"Ca 3d": 30, "Au 5d": 5, "Ag 4d": 3, "the rest": 62}, "states_at_the_fermi_level_per_eV_per_atom_of_its_element": {"Ca 3d": 0.29, "Ag 4d": 0.027, "Au 5d": 0.043}}, "structure": {"cell": {"a": 10.65, "b": 4.593, "c": 7.155, "beta": 129.22}, "sites": [["Ca", "4i", 0.0471, 0, 0.2998], ["Ag", "4i", 0.3407, 0, 0.9029], ["Au", "4i", 0.3378, 0, 0.3052]], "relaxed_in": "r²SCAN", "starting_structure": "a calculated one from the Open Quantum Materials Database"}, "ground_state": {"method": "r²SCAN", "program": "our DFT code", "energy_above_hull_meV_per_atom": 27, "magnetic_order": "none"}, "notes_on_the_results": {"notes": ["Within 1.5 eV of the Fermi level the density of states, per eV and atom and averaged over about 0.1 eV, is highest (0.66) at +1.25 eV. Within 1.5 eV of the Fermi level it is lowest (0.22) at the lower end of that range.", "The rest of the states lies in shells that aren't named, such as most elements' outer s, or in no orbital, as between the atoms. At the Fermi level it is so large that the named shells are a poor description. Most metals' empty p shells aren't projected on, so their neighbours' counts and shares take in part of that weight.", "The remaining notes are on the crystal's structure and ground state.", "The crystal lies 27 meV per atom above another structure of this formula, one built by analogy with a form of CaAuCd, in space group Pnma."]}, "run_times": {"this_property": ["Our DFT code, r²SCAN single point with density of states, 2 runs (6 atoms, 9×9×9 k-mesh, 16×16×16 k-mesh for the density of states): 36 to 43 s each on 16 vCPUs.", "Of these, the runs added for the analysis of the shells (methods run: r²SCAN) used 9.6 vCPU-minutes.", "Of these, the runs added for the analysis of the Fermi level (methods run: r²SCAN) used 11 vCPU-minutes.", "A calculation may also rest on runs that weren't added for it."]}}